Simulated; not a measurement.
{"property": "adsorption energy", "adsorbate": "CCTBA", "adsorbate_name": "dicobalt hexacarbonyl tert-butylacetylene", "adsorbate_formula": "C12H10Co2O6", "surface": "bare W(110)", "series": ["Adsorption of CCTBA on the close-packed faces of bare metals, changing the metal", "Adsorption of CCTBA on the metals, nitrides and oxides that meet in selective deposition, changing the surface"], "definition": "The energy of the slab with one adsorbate, less those of the relaxed clean slab and the free adsorbate, so that a negative one means binding. It has no zero-point, thermal or spin–orbit term.", "method": "Plane-wave PAW DFT, with a dipole correction and Gaussian smearing of 0.2 eV, extrapolated to none. r²SCAN+rVV10 relaxed the slabs at a cutoff of 570 eV with a shifted 2×2 mesh, and their energies are single points with a shifted 3×3 mesh. rev-vdW-DF2 and vdW-DF2 each relaxed the lowest structure and its references again, with no search of its own (so a looser form may be lower in it) and with the slab scaled to its own lattice, at 510 eV (570 for vdW-DF2). The free adsorbate is in a box, at Γ with 0.01 eV of smearing, relaxed from a conformer that the learned potential OrbMol chose. The DFT code's cutoffs are the middle of a smooth edge, and its single points have its search for lower electronic states. The slab's runs have no spin, and that with the adsorbate was tested for a magnetic state.", "slab": "The slab was cut from the bulk crystal, with 4 atomic layers. The lowest 2 are held at the bulk's places. Its pattern was then repeated in a wider cell. Its cell has 84 W, and one adsorbate on one side, which is 0.67 per nm².", "search": "The learned potential PET-MAD with D3 and another learned potential proposed poses from 240 starts and 64 further moves. DFT took a few steps in 14 trials, and went on to relax 4. The search was for the whole molecule, and didn't look for its reactions, whose products may lie much lower. A further search with PET-MAD, from 80 more starts, let the molecule's ligands slip on its metal, and DFT's trials include its best whole poses. Starts were put in contact, so a barrier may lie between the gas and a structure here.", "known_errors": "Against 16 measured energies of NH₃ and small organic molecules on Cu, Ag, Au and Pt, r²SCAN+rVV10 failed our check. It missed them by 0.22 eV on average (31% of their mean), always binding too strongly, and changes between like cases by 0.22 eV (42%). The other methods' errors in the energies were 11% in rev-vdW-DF2, 34% in vdW-DF2 and 55% in RPBE (4 cases). None of those adsorbates had Co. Against the RPA on its own structures, on Cu, Ru, Mo and TiN, r²SCAN+rVV10 bound molecules more strongly by 0.42 eV on average (44%, in 38 cases), and atoms and radicals by 0.45 eV (12%, in 17). rev-vdW-DF2 did so by 21% and 13%. In 70 random cases, two searches that were at least as thorough as this one differed by over 0.05 eV in five (by up to 1.2 eV, or about 50%), and in a sixth only one of them found a minimum with the molecule whole. So a lower structure is missed in a few per cent or more. In 25 cases, 1.3 to 2 times the area moved the energy by 0.02 eV on average (1%), and 0.19 at most. On ten metallic faces two more held layers moved CO's and O's energies by 0.06 eV on average (2%), and by 0.13 at most.", "notes": ["A ligand has slipped or loosened, so that 8 of the molecule's 10 Co–C bonds are still near a normal length."], "doubts": ["Some of these results are doubtful; see the notes after them."], "adsorption_energy_eV": {"r²SCAN+rVV10": -9.57, "rev-vdW-DF2": -8.73, "vdW-DF2": -4.36}, "agreement": "The 3 functionals agree on the sign. They span 5.21 eV, or 54% of r²SCAN+rVV10's value.", "in_r²SCAN+rVV10": {"geometry": {"about": "A bond here is a distance within 0.4 Å of the sum of two covalent radii, or 0.3 Å with H.", "binding": "1 of its Co is bonded to 2 W of the surface; 1 of its Co is bonded to 3 W of the surface; 3 of its C are each bonded to 3 W of the surface; 2 of its O are each bonded to 1 W of the surface; 3 of its C are each bonded to 2 W of the surface; 2 of its O are each bonded to 2 W of the surface; 1 of its H is bonded to 1 W of the surface. Within the adsorbate 2 Co–C bonds opened and 1 Co–C bond formed.", "bonds_to_the_surface": {"adsorbate Co (which had bonds to 5 C and 1 Co) to surface W": {"ang": [2.5, 2.51, 2.62, 2.73, 2.75], "bond_index_ICOBI": [0.25, 0.24, 0.27, 0.18, 0.16]}, "adsorbate C (which had bonds to 1 Co and 1 O) to surface W": {"ang": [2.09, 2.09, 2.17, 2.25, 2.26, 2.27, 2.28, 2.28, 2.32, 2.35, 2.53], "bond_index_ICOBI": [0.64, 0.63, 0.59, 0.32, 0.33, 0.33, 0.45, 0.44, 0.39, 0.4, 0.27]}, "adsorbate O (which had bonds to 1 C) to surface W": {"ang": [2.05, 2.15, 2.16, 2.17, 2.23, 2.25], "bond_index_ICOBI": [0.52, 0.38, 0.34, 0.34, 0.34, 0.33]}, "adsorbate C (which had bonds to 2 C and 2 Co) to surface W": {"ang": [2.16, 2.47], "bond_index_ICOBI": [0.66, 0.22]}, "adsorbate C (which had bonds to 1 C, 1 H and 2 Co) to surface W": {"ang": [2.24, 2.26], "bond_index_ICOBI": [0.53, 0.39]}, "adsorbate H (which had bonds to 1 C) to surface W": {"ang": [2.15], "bond_index_ICOBI": [0.06]}}, "height_of_its_lowest_C_over_the_outermost_W_ang": 1.31, "its_most_changed_bonds_free_and_adsorbed_ang": {"Co–C": [[1.966, 4.41], [1.944, 3.27], [1.965, 2.212], [1.787, 2.027]], "Co–Co": [[2.445, 2.882]], "C–O": [[1.144, 1.367], [1.142, 1.358], [1.141, 1.335], [1.143, 1.267]]}, "largest_move_in_the_slab_but_for_H_ang": {"W": 0.23}, "shortest_distance_to_its_periodic_images_ang": 2.76}, "parts_of_the_energy_eV": {"straining_the_slab": 1.51, "straining_the_adsorbate": 12.15, "between_its_periodic_images_without_the_slab": -0.08, "joining_the_two_in_those_shapes": -23.15}, "rVV10's_term_within_the_whole_eV": -1.78, "bader_charges_e": {"net_on_the_adsorbate's_atoms": -5.25, "at_its_closest_bonds_before_and_after": {"adsorbate Co (which had bonds to 5 C and 1 Co)": [0.66, 0.52], "adsorbate C (which had bonds to 1 C, 1 H and 2 Co)": [-0.32, -0.63], "adsorbate O (which had bonds to 1 C)": [-1.19, -1.12], "adsorbate C (which had bonds to 2 C and 2 Co)": [-0.28, -0.54]}}, "dipole_of_the_free_adsorbate_debye": 2.81, "work_function_clean_and_covered_eV": [4.99, 4.9], "d_band_centre_of_the_clean_site_from_the_fermi_level_eV": {"W": 0.01}, "other_relaxed_structures": [{"binding": "5 of its C are each bonded to 3 W of the surface; 2 of its Co are each bonded to 1 W of the surface; 2 of its O are each bonded to 2 W of the surface; 2 of its O are each bonded to 1 W of the surface; 1 of its H is bonded to 1 W of the surface. Within the adsorbate 2 Co–C bonds opened.", "closest_bonds": ["adsorbate C (which had bonds to 1 Co and 1 O) to surface W, 2.09 Å", "adsorbate Co (which had bonds to 5 C and 1 Co) to surface W, 2.59 Å"], "energy_from_the_same_zero_eV": -8.56}], "structure": {"about": "In Å, from the slab's nearest atom, with z along the outward normal.", "cell_ang": [[12.938, 0.0, 0.0], [-5.986, 11.47, 0.0], [0.0, 0.0, 31.0]], "adsorbate": ["C 7.20 3.94 2.63", "C 5.82 3.37 2.98", "C 6.06 1.94 3.48", "C 5.25 4.23 4.12", "C 4.91 3.38 1.73", "C 3.74 4.20 1.64", "Co 0.51 3.71 1.81", "C 0.27 3.71 3.56", "O 0.09 3.71 4.69", "C -1.25 3.64 1.12", "O -2.48 3.22 1.51", "C 1.17 5.44 1.45", "O 1.90 6.32 1.99", "Co 3.00 2.26 1.80", "C 3.81 0.63 1.12", "O 3.94 -0.67 1.51", "C 2.79 1.77 3.49", "O 2.55 1.40 4.55", "C 1.07 1.82 1.37", "O 0.48 0.73 1.86", "H 7.87 3.91 3.49", "H 7.15 4.97 2.27", "H 7.73 3.26 1.90", "H 6.47 1.31 2.69", "H 6.77 1.96 4.31", "H 5.15 1.47 3.83", "H 5.17 5.28 3.82", "H 4.26 3.88 4.42", "H 5.90 4.17 4.99", "H 3.46 4.89 2.43"], "nearest_atoms_of_the_slab": ["W 0.00 0.00 0.00", "W 2.44 1.14 -0.38", "W -0.14 2.68 -0.37", "W 7.51 3.32 -0.23", "W 2.17 6.72 -0.11", "W 5.03 2.17 -0.04", "W 5.27 -0.51 -0.19", "W -2.89 4.45 -0.22", "W -0.38 5.46 -0.08", "W 2.75 -1.63 -0.12", "W 2.40 3.91 -0.14", "W -2.73 1.69 -0.13", "W 4.89 4.99 -0.14", "W 7.39 6.07 -0.26", "W 7.72 0.61 -0.25", "W 5.44 -3.28 -0.24", "W 3.92 0.29 -2.42", "W -1.56 3.62 -2.42", "W 1.94 9.36 -0.25", "W 4.67 7.71 -0.21", "W 1.17 1.94 -2.50"]}}, "as_the_other_functionals_relaxed_it": {"rev-vdW-DF2": {"lattice_longer_by_percent": 0.3, "bond_from_its_Co_to_W_ang": 2.52}, "vdW-DF2": {"lattice_longer_by_percent": 2.7, "binding": "2 of its Co are each bonded to 2 W of the surface; 3 of its C are each bonded to 3 W of the surface; 3 of its C are each bonded to 2 W of the surface; 2 of its O are each bonded to 1 W of the surface; 2 of its O are each bonded to 2 W of the surface. Within the adsorbate 2 Co–C bonds opened and 1 Co–C bond formed.", "bond_from_its_Co_to_W_ang": 2.59}}, "orbital_levels_from_the_vacuum_eV": {"about": "An empty level within 1.2 eV of the vacuum is left out.", "r²SCAN+rVV10": {"free_adsorbate": {"highest_filled": -6.08, "lowest_empty": -3.33}}}, "notes_on_the_results": {"doubts": ["It counts as whole, but has 2 Co–C bonds stretched by over 18%, and so has gone part of the way to a reaction."]}, "runs_below": "They are those on the slab with its adsorbate, and any that ran out of memory. The references' had like inputs, and are left out with their warnings. The first steps were stopped after six on purpose, which the DFT code can call a failure.", "run_times": ["relaxations with a learned potential, and not DFT (114 atoms): 49 s on one shared H100.", "search for poses with the learned potential PET-MAD-S 1.6.0 and D3, 2 runs (114 atoms): 1,826 to 2,099 s each on 16 vCPUs (AMD EPYC).", "r²SCAN+rVV10 first steps from several poses in the DFT code, 4 runs (114 atoms): 1,199 to 2,725 s each on 8 vCPUs (AMD EPYC, Intel Xeon).", "r²SCAN+rVV10 relaxation, 5 runs (114 atoms): 588 to 2,540 s each on 8 vCPUs (AMD EPYC, Intel Xeon).", "r²SCAN+rVV10 single point (114 atoms): 1,531 s on 32 vCPUs (AMD EPYC).", "r²SCAN+rVV10 single point (114 atoms): 1,198 s on 16 vCPUs (Intel Xeon).", "rev-vdW-DF2 relaxation (114 atoms): 1,371 s on 8 vCPUs (Intel Xeon).", "rev-vdW-DF2 single point (114 atoms): 122 s on 16 vCPUs (AMD EPYC).", "run in the DFT code that needed more memory: 147 s on 8 vCPUs (Intel Xeon).", "vdW-DF2 relaxation (114 atoms): 395 s on 16 vCPUs (AMD EPYC).", "vdW-DF2 single point (114 atoms): 249 s on 16 vCPUs (Intel Xeon)."]}